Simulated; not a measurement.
{"formula": "SrTeSe2", "space_group": "Pm", "property": "point defect", "of": {"defect": "I on Se's site", "site": ["Se", "2c", -0.0094, 0.25, 0.6492]}, "method": {"name": "DD-RSH-CAM supercell at one k-point, with the atoms held where r²SCAN+rVV10 left them after a search in PBEsol, and corrected for its size", "program": "VASP 6.6.1, with our DFT code for the band gap and the permittivities, and pydefect 0.10.1 for the correction", "known_error": "Seventeen donors' levels were 0.19 eV from measured ones on average, but the six deeper than 0.1 eV were 0.4 off and the worst 1.7."}, "notes": ["Charges from +1 to −1 were calculated, in a supercell of 48 atoms whose images lie 11.5 Å apart. There, at one mean-value k-point, away from Γ, VASP relaxed eleven defect structures with PBEsol, and then, with r²SCAN+rVV10, the best at each charge that the defect held. A relaxation stops, often at its first step in the second functional, once it is predicted to gain under 4 meV more in the first or 8 meV in the second, and that gain is counted. One that runs out of steps may have up to 50 meV left. The size correction (after Kumagai and Oba) uses a static permittivity of 9 to 41 by axis. Of two sites it is on the one that is lowest at a charge of +1, by 0.03 eV in PBEsol. Its other charges were started only there, and on another site its levels may differ.", "Only the nearest neighbours are listed, so longer bonds may be left out.", "A shallow level's depth isn't the hybrid's own, since the model takes its mass and permittivity from the study in r²SCAN.", "The remaining notes are on the crystal's structure and ground state.", "Without spin–orbit coupling, a narrow gap in r²SCAN+rVV10 of a compound of Sb, Te, Hg or Tl can be too wide as well as too narrow.", "With spin–orbit coupling a gap in r²SCAN+rVV10 is usually too narrow, so it needn't be nearer the real one than the gap without."], "caution": "Some of these results are doubtful; see the notes after them.", "values": {"host_band_gap_eV": 0.97, "stable_charges": [1, 0], "transition_levels": [{"charges": "+1/0", "above_valence_band_eV": 0.97, "below_conduction_band_eV": 0.0, "kind": "shallow donor"}]}, "structure": {"cell": {"a": 4.434, "b": 7.746, "c": 7.077, "beta": 92.34}, "sites": [["Sr", "1a", 0, 0, 0], ["Sr", "1b", 0.0126, 0.5, 0.3013], ["Te", "1a", 0.2559, 0, 0.4734], ["Te", "1b", 0.3258, 0.5, 0.8731], ["Se", "2c", -0.0094, 0.25, 0.6492], ["Se", "2c", 0.5133, 0.2546, 0.1405]], "relaxed_in": "r²SCAN+rVV10", "starting_structure": "a calculated one from the Alexandria database"}, "ground_state": {"method": "r²SCAN+rVV10", "program": "our DFT code", "energy_above_hull_meV_per_atom": 56, "magnetic_order": "none"}, "notes_on_the_results": {"notes": ["VASP then ran DD-RSH-CAM on two of the defect's structures and on the perfect cell, with the atoms held. Those are the states that were stable in r²SCAN or might become so, and the hybrid hasn't tested any other charge. The valence-band top is the perfect cell's highest level, moved by r²SCAN's step from its k-point to the true top, and the gap of 1.0 eV is DD-RSH-CAM's by our DFT code. These values leave out spin–orbit coupling, which narrows the ground state's gap by 0.12 eV. DD-RSH-CAM's share of exact exchange falls from 100% at short range to 9% at long range, which is the inverse of the crystal's electronic permittivity, and is half way between at 0.4 Å.", "As the Fermi level rises through the gap, the defect's charge goes from +1 to 0. (+1/0) is shallow: no deeper state of its electron was found, and a hydrogen-like model with a calculated band mass of 0.28 free-electron masses binds it by under 0.01 eV. No negative state was found to be stable in the gap.", "Counting from the valence-band top, the study from r²SCAN+rVV10's energies, in HSE06's gap of 0.9 eV, has (+1/0) shallow, under 0.01 eV from the conduction-band bottom by a hydrogen-like model.", "At a charge of +1, it has 2 Te at 3.10 to 3.19 Å and 2 Sr at 3.23 to 3.27 Å, where Se had 2 Te at 2.61 to 2.88 Å and 2 Sr at 3.14 Å.", "At a charge of 0, DD-RSH-CAM leaves a force of 0.8 eV/Å, net of any in the perfect cell, on an atom of a localised state that misses being stable by 0.04 eV, so that state might gain up to some tenths of an eV by relaxing.", "At a charge of −1 the extra electrons spread widely from each of the search's usual starting structures that settled in PBEsol, whose conduction band lies too low. So four distorted starting structures were relaxed again at a k-point where that band lies 0.35 eV higher. None gave a settled structure with those electrons localised in the gap. A DX centre isn't ruled out."]}, "run_times": {"this_property": ["Our DFT code, r²SCAN DFPT permittivity and Born charges with their ground state (8 atoms, 90 k-points, 420-point k-mesh for the density and further k-points of its own for the field's response): 77 s on 16 vCPUs (AMD EPYC).", "Our DFT code, RPA@r²SCAN dielectric matrix at one q-point with its ground state (8 atoms, 2 k-points, 1,013 empty bands, 150 eV screening cutoff): 10 s on 16 vCPUs (AMD EPYC).", "Our DFT code, DD-RSH-CAM single point (8 atoms, 72 k-points): 1.9 min on 16 vCPUs (AMD EPYC).", "Our DFT code, DD-RSH-CAM's screened stand-in single point with band energies (8 atoms, 72 k-points, bands at 4 k-points): 2.2 min on 16 vCPUs (AMD EPYC).", "Our DFT code, r²SCAN single point, 2 runs (8 atoms): 14 s (45 k-points) and 21 s (168 k-points) on 4 vCPUs (AMD EPYC).", "Our DFT code, r²SCAN single point with band energies (8 atoms, 90 k-points, bands at 176 k-points): 17 s on 16 vCPUs (AMD EPYC).", "Our DFT code, r²SCAN single point with band energies, 2 runs (8 atoms, 90 k-points): 19 s (bands at 20 k-points) and 25 s (bands at 30 k-points) on 4 vCPUs (AMD EPYC).", "Our DFT code, HSE06 single point with band energies (8 atoms, 72 k-points, bands at 4 k-points): 2.3 min on 16 vCPUs (AMD EPYC).", "Our DFT code, r²SCAN single point with band energies (8 atoms, 84 k-points, bands at 4 k-points): 17 s on 4 vCPUs (Intel Xeon).", "Our DFT code, r²SCAN DFPT Γ-point phonons, permittivity and Born charges with their ground state (8 atoms, 90 k-points, 420-point k-mesh for the density and further k-points of its own for the field's response): 90 s on 16 vCPUs (AMD EPYC).", "pydefect, finite-size charge corrections, 11 runs: 2 s each on 4 vCPUs (AMD EPYC), summing to 22 s.", "Its runs, timed or not, include those on the perfect crystal, and the semilocal search for the defect's structures."]}}